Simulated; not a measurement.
{"formula": "TeSeO4", "space_group": "Cc", "property": "band gap's change with temperature", "method": {"name": "the non-adiabatic theory of Allen, Heine and Cardona, with r²SCAN's electrons and harmonic phonons from displaced atoms in a supercell", "program": "VASP 6.6.1, with our DFT code for the Born charges and the electronic permittivity; UPET 0.3.1 for the learned potentials; phonopy 4.13.0 to test the phonons; and our own scripts for the force constants, the longest polar waves and Fröhlich's estimate", "known_error": "In our tests on tetrahedral group IV, III–V and II–VI semiconductors, 12 slopes near 300 K were typically 12% off measurement, mostly too gentle, and 15 zero-point shifts 40% off (most against the values in Miglio et al., arXiv:2011.12765), mostly too large in size, but other crystals may err far more: in LiH the method missed nearly all of the gap's measured fall from 0 to 300 K."}, "notes": ["The phonons were calculated in one supercell, of 96 atoms and with one wave vector for its electrons, and interpolated to a mesh of 12×12×16, with a correction for longer polar waves.", "A broadening of the levels by 20 meV leaves the polar phonons' part of the slope unsure by about 20%, and usually too steep.", "The interpolation has the atoms' dipoles but not their quadrupoles, which overstates the piezoelectric coupling to sound, and can steepen the gap's fall by a few hundredths of a meV/K.", "With Te, spin–orbit coupling can change an edge and its shift.", "Each shift, and each change of the cell, is from the static crystal, whose atoms are at rest. A band edge's shift is positive upward in energy. The edges' wave vectors are the ground state's, and a real or warm crystal may order its valleys otherwise. Excitons, spin–orbit coupling and the phonons' anharmonicity are left out.", "Fröhlich's binding, αħω, is what the field of the polar phonons alone would give a carrier at its band edge, and is only for comparison. Its mass is the square of the mean of √m over directions and over the edge's bands, a polar phonon's energy from the edge.", "A band edge's k is in the reciprocal vectors of the cell that is given.", "The remaining notes are on the crystal's structure and ground state.", "The gap in r²SCAN is typically 20 to 30% too narrow, by our tests.", "With spin–orbit coupling a gap in r²SCAN is usually too narrow, so it needn't be nearer the real one than the gap without."], "caution": "Some of these results are doubtful; see the notes after them.", "values": {"slope_at_300_K_meV_per_K": null, "zero_point_shift_meV": null, "shift_at_300_K_meV": null}, "structure": {"cell": {"a": 8.078, "b": 12.558, "c": 4.461, "beta": 123.4}, "sites": [["Te", "4a", 0, 0.1107, 0], ["Se", "4a", 0.0015, 0.3777, 0.2584], ["O", "4a", 0.1882, 0.3902, 0.1808], ["O", "4a", 0.3147, 0.1068, 0.3124], ["O", "4a", 0.4979, 0.4528, 0.885], ["O", "4a", 0.4988, 0.2544, 0.8238]], "relaxed_in": "r²SCAN", "starting_structure": "a measured one from the Crystallography Open Database"}, "ground_state": {"method": "r²SCAN", "program": "our DFT code", "energy_above_hull_meV_per_atom": 0, "band_gap_eV": 3.41, "band_gap_with_spin_orbit_eV": 3.28, "magnetic_order": "none"}, "notes_on_the_results": {"notes": ["No value is given.", "In r²SCAN a phonon branch is imaginary or nearly so between the wave vectors that were calculated.", "Either the crystal is close to a distortion or the interpolation fails, and harmonic averages can't be trusted.", "The run's numbers follow all the same, and may be far off.", "At a fixed lattice, zero-point motion moves the valence edge (at a point near k = (0.17, 0.5, −0.5)) by +262 meV and the conduction edge (at a point near k = (0.13, 0.51, 0.37)) by −253, and so the gap by −516.", "At 300 K these are +349, −433 and −782 meV.", "For comparison, the long-range field of polar phonons alone would bind a hole by 239 meV (α = 5.2, with ⟨√m⟩² = 2 electron masses), and an electron by 140 meV (α = 3.1, with ⟨√m⟩² = 0.71 electron masses).", "That is Fröhlich's αħω, with ε∞ = 4.3, ε₀ = 38.7 and a mean polar phonon of 46 meV.", "The phonons' mean energy is 42 meV.", "The atoms' root mean square displacements along one axis at 0 and 300 K are, in pm: O 6.9 and 15.1; Se 4.3 and 11.9; Te 3.6 and 10.0.", "The crystal distorts, or has imaginary modes at rest or under a slight strain, in the learned potential PET-OMAD, which relaxes the structure in place of DFT.", "The thermal expansion is left out, since in the learned potential PET-MAD, which relaxes the structure in place of DFT, the crystal's phonons, averaged over its pulls and pushes, have an imaginary mode of 30i cm⁻¹.", "It may be unstable, or turn so under a slight strain, but a potential can also invent such a mode.", "Without the expansion there are no totals.", "At a fixed lattice, the gap changes by −1.242 meV/K near 300 K.", "None of these shifts is settled.", "Halving that mesh moves the shifts at 0 and 300 K by 19 and 10 meV, and the slope by 0.09 meV/K.", "Another valley lies close to the valence edge, and may shift differently.", "Another valley lies close to the conduction edge, and may shift differently.", "Some phonons come out imaginary or next to zero from the interpolation, and the imaginary ones are left out.", "In VASP's runs for the vibrations, the gap between the wave vectors of the ground state's edges is 3.36 eV before any shift.", "The remaining notes are on the crystal's structure and ground state.", "The crystal's structure is within 0.1 Å of space group Ima2.", "The crystal's relaxation began in space group P1 with 12 atoms in the primitive cell, and ended within 0.03 Å of the higher symmetry of space group Cc."]}, "run_times": {"this_property": ["Our DFT code, r²SCAN single point (12 atoms, 45 k-points): 20 s on 4 vCPUs (AMD EPYC).", "Our DFT code, r²SCAN DFPT permittivity and Born charges with their ground state (12 atoms, 45 k-points, 96-point k-mesh for the field's response in a reduced basis): 2.8 min on 16 vCPUs (AMD EPYC).", "The learned potential PET-OMAD, relaxation, and quasi-harmonic phonons in supercells (12-atom unit cell): 1.9 min on 4 vCPUs (Intel Xeon).", "The learned potential PET-MAD, relaxation, and quasi-harmonic phonons in supercells (12-atom unit cell): 3.0 min on 4 vCPUs (Intel Xeon).", "Our DFT code, r²SCAN single point with band energies, 5 runs (12 atoms, 45 k-points): from 13 s (bands at 1 k-point) to 49 s (bands at 15 k-points) on 4 vCPUs, summing to 1.9 min."]}}